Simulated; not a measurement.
{"formula": "Tl2Cu(SO4)2·6H2O", "space_group": "P2_1/c", "property": "a calculation that gave no result", "of": {"calculation": "Bader's analysis"}, "method": {"name": "Bader's analysis, for the crystal as relaxed in r²SCAN+U (U = 3 eV on Cu)", "program": "dft"}, "notes": ["The remaining notes are on the crystal's structure and ground state.", "In our tests on ten oxides and oxychlorides of divalent Cu, the gap in r²SCAN with a U missed measured ones by 0.4 eV on average, and was from 1.0 too narrow to 0.4 too wide.", "r²SCAN+U can choose the wrong magnetic order, or give one to a crystal that really has none.", "Where Cu is beyond divalent, the gap and the moments can be false: r²SCAN with a U gave both to LaCuO₃, whose films are paramagnetic metals (Wang et al., arXiv:2504.07369, 2025)."], "caution": "The crystal's structure or ground state is in some doubt; see the notes after the results.", "structure": {"cell": {"a": 6.201, "b": 12.273, "c": 9.2, "beta": 105.25}, "sites": [["Tl", "4e", 0.3471, 0.1476, 0.6237], ["Cu", "2a", 0, 0, 0], ["H", "4e", 0.0012, 0.6929, 0.6687], ["H", "4e", 0.0746, 0.602, 0.7902], ["H", "4e", 0.0853, 0.1226, 0.2345], ["H", "4e", 0.3108, 0.6412, 0.5326], ["H", "4e", 0.3159, 0.0905, 0.1996], ["H", "4e", 0.3277, 0.5596, 0.404], ["S", "4e", 0.2705, 0.6356, 0.1077], ["O", "4e", 0.0317, 0.1181, 0.8069], ["O", "4e", 0.0513, 0.6674, 0.1322], ["O", "4e", 0.1586, 0.1101, 0.1534], ["O", "4e", 0.2378, 0.569, 0.9699], ["O", "4e", 0.2884, 0.5643, 0.501], ["O", "4e", 0.3977, 0.5691, 0.2382], ["O", "4e", 0.4021, 0.7346, 0.0967]], "relaxed_in": "r²SCAN+U (U = 3 eV on Cu)", "starting_structure": "a measured one from the Crystallography Open Database"}, "ground_state": {"method": "r²SCAN+U", "program": "dft", "energy_above_hull_meV_per_atom": 0, "magnetic_order": "ferromagnetic", "kind_of_order_is_decided_in_this_method": false}, "notes_on_the_results": {"notes": ["The DFT code has no result, since this run didn't finish.", "The remaining notes are on the crystal's structure and ground state.", "The magnetic order is undecided, since the lowest states are too close to rank with confidence."]}, "run_times": {"this_calculation": ["r²SCAN+U single point with Bader charges, stopped by an error, 2 runs (62 atoms, 72 k-points, spin-polarised): 9.4 to 10 min each on 16 vCPUs (Intel Xeon).", "r²SCAN+U single point with Bader charges, stopped by an error (62 atoms, 72 k-points, spin-polarised): 9.7 min on 32 vCPUs (Intel Xeon).", "Together these used 10 vCPU-hours."]}}